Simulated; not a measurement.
{"formula": "HfS2", "space_group": "R-3m", "property": "phonon spectrum", "method": {"name": "harmonic phonons by finite displacements in r²SCAN+rVV10", "program": "The DFT code for the forces and phonopy 4.13 for the interpolation, with our own scripts for the force constants and sums", "known_error": "In our tests of r²SCAN on insulators without moments, the highest optical frequency at Γ, without any longitudinal shift, was typically 1.3% from the measured one (91 crystals) and the entropy at 298 K 1.2% (62), with nine in ten within about 6 and 4%, but one soft polar mode was 30% too low."}, "notes": ["The force constants are from frozen waves at 8 distinct wavevectors, on a superlattice that is at least 14 Å across.", "The LO–TO splitting is from Born charges and ε∞ found by perturbation theory with r²SCAN.", "The sums over the modes are given whether or not the crystal survives to each temperature, and leave out anharmonicity and thermal expansion.", "An instability between the calculated wavevectors could be missed, as could a weak one to a uniform strain.", "The Debye temperature is that of a Debye spectrum with the same mean frequency, and can lie far from the usual one, which rests on the sound waves.", "The dispersion's lines are in the reciprocal axes of the conventional cell, and run from Γ up to the wave that doubles the primitive cell. A point with * is interpolated, which is least sure for the lowest branches, and can make a real mode imaginary. At ζ = 0 the longitudinal modes have their shift for that direction.", "Wavevectors q are in the reciprocal axes of the conventional cell.", "The values leave out spin–orbit coupling.", "The remaining notes are on the crystal's structure and ground state.", "The gap in r²SCAN+rVV10 is typically 20 to 30% too narrow, by our tests."], "structure": {"cell": {"a": 3.632, "c": 35.655}, "sites": [["Hf", "6c", 0, 0, 0.0824], ["S", "6c", 0, 0, 0.2106], ["S", "6c", 0, 0, 0.3755]], "relaxed_in": "r²SCAN+rVV10", "starting_structure": "a calculated one from the Alexandria database"}, "values": {"has_imaginary_modes": false, "highest_frequency_cm-1": 340, "optical_frequencies_at_gamma_cm-1": [20, 20, 44, 157, 157, 162, 162, 262, 262, 264, 264, 309, 327, 333, 335], "frequencies_at_zone_boundary_cm-1": {"q = (0, 0, 3/2)": [11, 11, 17, 17, 30, 32, 159, 159, 160, 160, 262, 262, 263, 263, 328, 328, 334, 334], "q = (1/2, 0, 1/2)": [57, 58, 82, 82, 152, 152, 216, 216, 252, 253, 262, 266, 283, 287, 309, 310, 337, 340], "q = (0, 1/2, 1)": [57, 57, 82, 82, 151, 153, 215, 217, 251, 254, 264, 264, 283, 288, 307, 312, 338, 339]}, "dispersion_cm-1": {"(ζ, 0, 0)": {"ζ = 0": [0, 0, 0, 20, 20, 44, 157, 162, 162, 262, 262, 264, 264, 309, 315, 327, 333, 335], "ζ = 3/8*": [54, 57, 76, 77, 139, 142, 208, 209, 254, 255, 256, 259, 290, 293, 309, 315, 335, 339], "ζ = 3/4": [43, 48, 64, 65, 113, 114, 193, 196, 255, 256, 257, 258, 293, 303, 316, 320, 326, 327], "ζ = 9/8*": [29, 41, 42, 44, 68, 70, 171, 173, 249, 259, 260, 261, 265, 279, 323, 324, 328, 331], "ζ = 3/2": [57, 57, 82, 82, 151, 153, 215, 217, 251, 254, 264, 264, 283, 288, 307, 312, 338, 339]}, "(ζ, ζ, 0)": {"ζ = 0": [0, 0, 0, 20, 20, 44, 157, 162, 162, 262, 262, 264, 264, 309, 315, 327, 333, 335], "ζ = 1/6*": [46, 51, 76, 78, 119, 123, 215, 219, 252, 254, 255, 258, 300, 301, 310, 317, 323, 323], "ζ = 1/4": [55, 56, 107, 109, 144, 146, 245, 247, 249, 252, 258, 261, 300, 302, 306, 308, 328, 329], "ζ = 1/3*": [54, 55, 138, 138, 139, 139, 248, 250, 256, 258, 259, 261, 303, 303, 305, 306, 332, 333], "ζ = 1/2": [57, 57, 82, 82, 151, 153, 215, 217, 251, 254, 264, 264, 283, 288, 307, 312, 338, 339]}, "(0, 0, ζ)": {"ζ = 0": [0, 0, 0, 20, 20, 44, 157, 157, 162, 162, 262, 262, 264, 264, 327, 328, 333, 335], "ζ = 3/8*": [4, 4, 8, 19, 19, 43, 157, 157, 162, 162, 262, 262, 264, 264, 327, 328, 333, 335], "ζ = 3/4*": [7, 7, 17, 19, 19, 41, 158, 158, 161, 161, 262, 262, 264, 264, 327, 328, 333, 334], "ζ = 9/8*": [10, 10, 17, 17, 24, 37, 158, 158, 160, 160, 262, 262, 263, 263, 328, 328, 333, 334], "ζ = 3/2": [11, 11, 17, 17, 30, 32, 159, 159, 160, 160, 262, 262, 263, 263, 328, 328, 334, 334]}}, "density_of_states": {"bin_width_cm-1": 20, "percent_of_modes": [0, 2, 11, 4, 5, 3, 3, 5, 1, 2, 4, 3, 20, 5, 8, 12, 13, 0]}, "mean_frequency_cm-1": 214, "mean_frequency_by_element_cm-1": {"Hf": 112, "S": 265}, "debye_temperature_of_the_mean_frequency_K": 410, "widest_gap_cm-1": 0, "zero_point_energy_meV_per_atom": 39.8, "vibrational_free_energy_meV_per_atom": {"50 K": 39, "100 K": 36, "200 K": 19, "298 K": -7, "600 K": -128, "1000 K": -348}, "vibrational_entropy_J_per_K_mol_atoms": {"50 K": 3.7, "100 K": 9.7, "200 K": 21.2, "298 K": 29.7, "600 K": 46.2, "1000 K": 58.7}, "isochoric_heat_capacity_J_per_K_mol_atoms": {"50 K": 5.7, "100 K": 12.5, "200 K": 20.0, "298 K": 22.5, "600 K": 24.3, "1000 K": 24.7}, "isochoric_specific_heat_at_298_K_J_per_g_K": 0.278, "mean_on_site_force_constant_N_per_m": {"Hf": 189, "S": 140}, "rms_displacement_along_one_axis_at_298_K_Å": {"Hf": 0.096, "S": 0.093}, "rms_displacement_along_one_axis_at_0_K_Å": {"Hf": 0.035, "S": 0.049}, "rms_displacement_by_axis_at_298_K_Å": {"Hf": {"c": 0.126, "perpendicular to c": 0.077}, "S": {"c": 0.102, "perpendicular to c": 0.087}}}, "measured": ["Measured on HfS2 (1T, P-3m1): highest zone-centre phonon 340.2 cm⁻¹ (300 K, Raman scattering).", "Measured on HfS2 (P-3m1): highest zone-centre phonon 338 cm⁻¹ (Raman at room temperature).", "Measured on HfS2 (1T, P-3m1): highest zone-centre phonon 337.4 cm⁻¹ (single crystal, 300 K, Raman scattering)."], "ground_state": {"method": "r²SCAN+rVV10", "program": "dft", "energy_above_hull_meV_per_atom": 0, "magnetic_order": "none"}, "notes_on_the_results": {"notes": ["The optical frequencies at Γ are without the shift of the longitudinal modes, which takes none above the highest.", "The zone's boundary is listed only where a wave doubles the cell. The softest mode there has 74% of its kinetic energy on Hf and 26% on S, and moves the atoms mostly perpendicular to c.", "The spectrum has no gap wider than 6 cm⁻¹."]}, "run_times": {"this_property": ["r²SCAN+rVV10 single point (6 atoms, 512 k-points): 12 s on 4 vCPUs (AMD EPYC).", "r²SCAN+rVV10 single point, 43 runs: from 14 s (6 atoms, 512 k-points) to 77 s (24 atoms, 128 k-points) on 16 vCPUs (AMD EPYC), summing to 30 min.", "r²SCAN DFPT permittivity and Born charges with their ground state (6 atoms, 128 k-points, further k-points of its own for the field's response): 44 s on 4 vCPUs (AMD EPYC).", "phonopy, phonon spectrum and thermal properties from given force constants (6 atoms): 2 s on 4 vCPUs (AMD EPYC).", "phonopy, phonon density of states from given force constants (6 atoms): 2 s on 4 vCPUs (AMD EPYC).", "phonopy, phonon dispersion from given force constants (6 atoms): 2 s on 4 vCPUs (AMD EPYC).", "Together these used 8.2 vCPU-hours."]}}